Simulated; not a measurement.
{"property": "core-level binding energies and their shifts (XPS)", "surface": "bare Ge(100), with buckled dimers (p(2×2))", "species": "thiophene (thiophene), adsorbed whole. 2 of its C are each bonded to 1 Ge of the surface.", "structure_from": "r²SCAN+rVV10 in our DFT code relaxed it, after a search with a learned potential. It's the lowest structure found in which the adsorbate stays whole, and its reactions, which may lead lower, weren't searched for. In that functional it lies at -1.14 eV from the clean slab and the free adsorbate.", "series": ["Core levels after adsorption of aromatic rings on bare Ge(100), with buckled dimers (p(2×2)), changing the ring"], "slab": "The slab was cut from the bulk crystal, with 7 atomic layers and an H-capped back. The lowest 2 layers and their H are held. Here its cell has 56 Ge, 20 H, 4 C and S in all, on 1.28 nm², which makes 0.78 of the added species per nm². The p(2×2) buckling stands in for the real face's closely related c(4×2).", "definition": "A binding energy is the energy that takes one electron out of that atom's core shell, with the other electrons relaxed and the nuclei held, as in the main line of an X-ray photoelectron spectrum (XPS). It counts from the clean face's vacuum level, with the substrate's own lines held where they are on the clean face, as spectra are aligned in practice. A measured spectrum counts from the sample's Fermi level, and so lies several eV lower, so it's the distances between the lines here, the substrate's included, that compare with one. A shift is this line less the other, so that a positive one is a higher binding energy. Its initial-state part is the change in the depth of the shell's Kohn–Sham level without a hole, and its final-state part is the rest, which is negative where the hole is better screened. Satellites, multiplets and vibrations are left out.", "method": "Plane-wave PAW DFT in VASP 6.6.1, in r²SCAN, HSE06 and PBEsol, all on that one structure, with a cutoff of 450 eV, real-space projectors, Gaussian smearing of 0.05 eV, a shifted 2×2 mesh, and the Coulomb kernel cut off across the vacuum. The PAW files are Ge_d, H, C and S_GW. Each energy is the difference of two self-consistent total energies, with and without the hole (ΔSCF). The hole is spherical and has no spin, and the rest of the core is frozen. The runs have no spin. The electron leaves the slab. Our own classical correction turns the thin slab, with a hole in every cell, into a thick solid with one hole. It treats the hole as a charge in a layered dielectric (after Komsa and Pasquarello, Phys. Rev. Lett. 110, 095505, 2013), whose permittivity is the slab's own answer to a field in r²SCAN. With a hole the bands' fillings are held, with few or no empty bands, so VASP's warnings of too few bands and of their order are expected. The energy is minimised until a step gains under 3 meV, or for at most 16 steps (twice, if those still gain over 30), in PBEsol from the ground state's orbitals, and then in each other functional from the last one's. That aims at the state which grows out of the ground state, though where the hole pulls an empty level down, electrons can drift into it. Ge's 3d shell is in the valence, so a hole in its 3p shell stands in for one in 3d. HSE06 took one point of that mesh, plus r²SCAN's change from there to the whole mesh. Charges are Bader's, from critic2, and count the hole's own. They're only a rough guide to a shift, since a hole makes its atom's basin swell, and the border between two atoms of one element moves easily. So a species' gain of Bader electrons overstates what the hole draws from the slab, most of all where its atom is bonded to the surface. A bond here is a distance within about 0.4 Å of the sum of two covalent radii.", "scale": "The calculation gives only differences, so each functional is made to match one measured line of each element, which no shift depends on: C 1s at 290.84 eV in CH4 gas (as given by Wang and Chong, 2025); S 2p3/2 at 170.2 eV in H2S gas (as given by Jolly, 1980); Ge 3d5/2 at 36.85 eV in GeH4 gas (our estimate from the unresolved doublet's 36.9 eV in Perry and Jolly, 1973, on a later calibration).", "known_errors": "Our lab check was on bare and ended faces of Si, Ge, diamond and SiC, small organic molecules on Si and Ge, and bare III–V faces. r²SCAN missed 31 measured shifts between two lines of one element in one sample by 0.12 eV on average, or 25% of their mean size (HSE06 by 0.12 eV and PBEsol by 0.14 eV), and by 0.6 at most, and had the right sign in 24 of the 25 of 0.2 eV or more. It missed 6 distances between lines of unlike elements by 0.17 eV on average, or 0.06% (HSE06 by 0.16 eV and PBEsol by 0.24 eV), and by 0.3 at most. In a change of those from one species or surface to another it missed by 0.23 eV, or 25% of the changes' mean size. That met our own marks. It had no case like this one, with such a species on this sort of substrate, so these values' errors may be larger. On the molecules by which we chose the PAW files, r²SCAN's shifts differed on average from those of all-electron PySCF, whose whole core relaxes, by 0.05 eV for C (1%; 10 molecules; 0.03 eV in the final-state part alone), 0.29 eV for S (6%; 6 molecules; 0.05 eV in the final-state part alone) and 0.04 eV for Ge (1%; 5 molecules; 0.10 eV in the final-state part alone). In tests on a few insulators and semiconductors, a line moved by 0.03 eV on average and 0.16 at most with the holes twice as far apart, at the same coverage (21 holes, in PBEsol); by 0.03 eV on average and 0.10 at most with a thicker slab (9 holes, in PBEsol); by 0.01 eV on average and 0.08 at most with a finer k-mesh (15 holes, in PBEsol); by 0.03 eV on average and 0.13 at most with a cutoff of 600 eV and exact projectors (9 holes, in r²SCAN). No shift of a surface species from a free molecule was checked against measurements, and such a one also has the error of the face's vacuum level. The lines are for this coverage, and include the field of the species in the other cells. In three PBEsol tests outside metals, a quarter of the coverage moved a line by 0.14 to 0.37 eV, or 14 to 27% of the species' change to the vacuum level. A line also depends on its structure: bonds 0.02 Å shorter moved one molecule's Hf 4f by 0.22 eV.", "substrate": {"about": "Its own lines are of a hole on one atom near the clean slab's middle, which is only 4 Å under its outermost atoms, moved by their initial-state shifts to the mean of that element's atoms there.", "binding_energy_eV": {"Ge 3d5/2": {"r²SCAN": 33.8, "HSE06": 33.82, "PBEsol": 33.82}}, "standard_deviation_of_those_atoms'_levels_in_r²SCAN_eV": {"Ge": 0.07}, "electronic_permittivity_in_the_slab's_middle_in_r²SCAN": 16.6, "change_of_the_vacuum_level_from_the_clean_face's_in_r²SCAN_eV": -0.28}, "lines": [{"line": "C 1s", "atom": "C1", "which_is": "C in thiophene, bonded to H, C and S, and to Ge of the surface", "atoms_like_it_with_itself": 2, "bond_lengths_ang": {"H": [1.09], "C": [1.48], "S": [1.82], "surface Ge": [2.06]}, "height_over_the_clean_face's_outermost_heavy_atom_ang": 1.6, "binding_energy_eV": {"r²SCAN": 289.5, "HSE06": 289.49, "PBEsol": 289.58}, "shifts": [{"from": "free thiophene's C bonded to H, C and S", "eV": {"r²SCAN": -1.22, "HSE06": -1.29, "PBEsol": -1.24}, "initial-state_part_in_r²SCAN_eV": 1.07, "final-state_part_in_r²SCAN_eV": -2.29}], "in_r²SCAN": {"bader_charge_without_and_with_the_hole_e": [-0.37, -1.17], "species'_gain_of_bader_electrons_with_the_hole": 0.56, "range_of_the_like_atoms'_initial-state_shifts_from_this_one_eV": [0.0, 0.05], "correction_for_the_hole's_images_already_included_eV": 2.46}}, {"line": "S 2p3/2", "atom": "S2", "which_is": "S in thiophene, bonded to 2 C", "atoms_like_it_with_itself": 1, "bond_lengths_ang": {"C": [1.81, 1.82]}, "height_over_the_clean_face's_outermost_heavy_atom_ang": 1.9, "doubt": "Its energy was slow to settle, probably as electrons drifted into a level that the hole pulls down. So every functional's value may include some or all of that transfer, and a measured line may be split, or lie higher. ", "binding_energy_eV": {"r²SCAN": 167.47, "HSE06": 167.45, "PBEsol": 167.56}, "shifts": [{"from": "free thiophene's S bonded to 2 C", "eV": {"r²SCAN": -2.37, "HSE06": -2.41, "PBEsol": -2.34}, "initial-state_part_in_r²SCAN_eV": 0.08, "final-state_part_in_r²SCAN_eV": -2.45}], "in_r²SCAN": {"bader_charge_without_and_with_the_hole_e": [0.01, -0.01], "species'_gain_of_bader_electrons_with_the_hole": 0.47, "correction_for_the_hole's_images_already_included_eV": 2.46}}, {"line": "C 1s", "atom": "C3", "which_is": "C in thiophene, bonded to H and 2 C", "atoms_like_it_with_itself": 2, "bond_lengths_ang": {"H": [1.08], "C": [1.34, 1.49]}, "height_over_the_clean_face's_outermost_heavy_atom_ang": 2.0, "doubt": "Its energy was slow to settle, probably as electrons drifted into a level that the hole pulls down. So every functional's value may include some or all of that transfer, and a measured line may be split, or lie higher. ", "binding_energy_eV": {"r²SCAN": 288.97, "HSE06": 288.98, "PBEsol": 289.03}, "shifts": [{"from": "free thiophene's C bonded to H and 2 C", "eV": {"r²SCAN": -1.47, "HSE06": -1.51, "PBEsol": -1.49}, "initial-state_part_in_r²SCAN_eV": 0.8, "final-state_part_in_r²SCAN_eV": -2.27}], "in_r²SCAN": {"bader_charge_without_and_with_the_hole_e": [-0.05, -1.25], "species'_gain_of_bader_electrons_with_the_hole": 0.44, "correction_for_the_hole's_images_already_included_eV": 2.5}}, {"line": "Ge 3d5/2", "atom": "Ge4", "which_is": "surface Ge bonded to 3 Ge, and to C of the species", "atoms_like_it_with_itself": 2, "bond_lengths_ang": {"Ge": [2.46, 2.47, 2.5], "species C": [2.06]}, "height_over_the_clean_face's_outermost_heavy_atom_ang": -0.5, "binding_energy_eV": {"r²SCAN": 33.7, "HSE06": 33.73, "PBEsol": 33.75}, "shifts": [{"from": "the substrate's own line", "eV": {"r²SCAN": -0.1, "HSE06": -0.09, "PBEsol": -0.08}, "initial-state_part_in_r²SCAN_eV": -0.19, "final-state_part_in_r²SCAN_eV": 0.09}], "in_r²SCAN": {"bader_charge_without_and_with_the_hole_e": [0.29, -0.03], "range_of_the_like_atoms'_initial-state_shifts_from_this_one_eV": [0.0, 0.17], "correction_for_the_hole's_images_already_included_eV": 2.25}}], "agreement_of_the_functionals": {"shifts_whose_sign_they_agree_on": 3, "shifts_whose_sign_they_disagree_on": 0, "other_shifts_within_0.1_eV_of_zero_in_one_or_more": 1, "their_mean_span": "0.05 eV, or 4% of the shifts' mean size"}, "clean_face's_top_atoms'_binding_energies_in_r²SCAN_eV": ["Ge bonded to 3 Ge, 0.0 Å deep: 33.29", "Ge bonded to 4 Ge, 1.6 Å deep: 33.65", "Ge bonded to 3 Ge, 0.8 Å deep: 33.86"], "structure": {"about": "In Å, with z along the outward normal. The atoms with lines are numbered, and the rest of the species and the slab's nearest atoms follow.", "cell_ang": [[11.313, 0.0, 0.0], [0.0, 11.313, 0.0], [0.0, 0.0, 22.0]], "atoms": ["C1 0.00 0.00 0.00", "S2 1.79 -0.06 0.33", "C3 0.43 -2.29 0.45", "Ge4 -0.13 -0.05 -2.06", "C -0.50 -1.32 0.46", "C 1.76 -1.83 -0.03", "H -1.55 -1.48 0.68", "H 0.23 -3.33 0.65", "H 2.64 -2.34 0.35", "H -0.45 0.89 0.43", "Ge 1.63 -1.82 -2.08", "Ge 0.95 1.85 -3.18", "Ge -2.05 -1.13 -3.15", "Ge -3.08 -2.82 -1.58", "Ge 2.60 2.86 -1.55"]}, "run_times": ["the ground state of a slab in VASP, in PBEsol and then r²SCAN, with its answer to a field (81 atoms): 896 s on 16 vCPUs (AMD EPYC).", "the ground state of a slab in VASP, in PBEsol and then r²SCAN and then HSE06 (81 atoms): 1,760 s on 16 vCPUs (Intel Xeon).", "a core hole of a slab in VASP, in PBEsol and then r²SCAN, 4 runs (81 atoms): 500 to 835 s each on 16 vCPUs (AMD EPYC, Intel Xeon).", "a core hole of a slab in VASP, in PBEsol and then r²SCAN and then HSE06, 4 runs (81 atoms): 1,046 to 1,810 s each on 16 vCPUs (AMD EPYC).", "a core hole of a slab in VASP, in r²SCAN (81 atoms): 523 s on 16 vCPUs (AMD EPYC).", "a core hole of a slab in VASP, in r²SCAN and then HSE06 (81 atoms): 1,596 s on 16 vCPUs (AMD EPYC)."]}